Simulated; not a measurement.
{"formula": "Ca2Pd4AuGa3", "space_group": "P-4m2", "property": "Mössbauer parameters", "of": {"nucleus": "197Au"}, "method": {"name": "r²SCAN", "program": "dft", "known_error": "Those of linear gold(I) were 11 to 38% too small, and those of square-planar gold(III) up to 1.9 mm/s off, most of all where the measured one is near zero."}, "notes": ["Spin–orbit coupling is left out, which can move the gradients at and beside Au. In our tests it moved some heavy elements' by next to nothing, and Bi's in Bi₂Se₃ by over half.", "The line was fitted to shifts from −1.47 to +2.45 mm/s, so one outside that range may be further off."], "structure": {"cell": {"a": 4.095, "c": 11.293}, "sites": [["Ca", "2g", 0, 0.5, 0.2596], ["Pd", "1a", 0, 0, 0], ["Pd", "1b", 0.5, 0.5, 0], ["Pd", "2g", 0, 0.5, 0.6564], ["Au", "1c", 0.5, 0.5, 0.5], ["Ga", "1d", 0, 0, 0.5], ["Ga", "2g", 0, 0.5, 0.8718]], "relaxed_in": "r²SCAN", "starting_structure": "a calculated one from the Alexandria database"}, "values": {"sites": {"Au": {"isomer_shift_mm_per_s": null, "quadrupole_splitting_mm_per_s": -0.31, "Vzz_1e21_V_per_m2": -2.88, "asymmetry": 0, "Vzz_axis": "along c"}}}, "ground_state": {"method": "r²SCAN", "program": "dft", "energy_above_hull_meV_per_atom": 94, "magnetic_order": "none"}, "notes_on_the_results": {"notes": ["The parameters are for atoms at rest. Velocities are for the γ ray of 77.3 keV. The splitting has the sign of eQVzz, for the ground level's tabulated quadrupole moment Q of +547 mb (Stone, IAEA, INDC(NDS)-0833, 2021).", "At Au the isomer shift comes out as +3.15 mm/s.", "By Löwdin's projections in the DFT code, Au's d orbitals hold 9.67 electrons, and dxy + dx²−y² − (dxz + dyz)/2 − dz² is −0.03, with z along the axis of Vzz. These counts move charge from anions to cations, so they compare only between sites with like neighbours, and to about 0.03 electron. A positive imbalance makes Vzz more positive, but uneven p orbitals, which aren't counted, often outweigh it.", "The isomer shift is against a source in Pt, from the density at the nucleus by a straight line that is fitted to the measured shifts of 12 sites. It misses those by nearly a fifth of their range, so the shift isn't given as a value."]}, "run_times": {"this_property": ["r²SCAN single point with electric field gradients (10 atoms, 1,960 k-points): 81 s on 4 vCPUs (Intel Xeon).", "r²SCAN single point with electric field gradients on a coarser k-mesh as a check (10 atoms, 968 k-points): 39 s on 4 vCPUs (Intel Xeon).", "r²SCAN single point (10 atoms, 432 k-points): 51 s on 4 vCPUs (Intel Xeon).", "Together these used 11 vCPU-minutes."]}}